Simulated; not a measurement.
{"formula": "K3Tl2O4", "space_group": "C2/c", "property": "plasma frequency and Fermi velocity", "method": {"name": "r²SCAN", "program": "The DFT code and BoltzTraP2 26.3.1", "known_error": "In our tests on 28 metals, its plasma frequencies missed the measured ones by 13% in the median and were mostly too high, most of all in the magnets Fe and FeSn, at 1.7 and 2.6 times the measured."}, "notes": ["BoltzTraP2 interpolated the bands from 433 irreducible k-points. The sums over the Fermi surface are at 300 K, without spin–orbit coupling. The plasma frequency is Drude's, unscreened. All electrons are taken to have one mean free path λ, which isn't calculated. Correlations that make electrons heavier are left out."], "values": {"plasma_frequency_eV": 1.98, "rms_fermi_velocity_1e5_m_per_s": 4.06, "resistivity_times_mean_free_path_1e-16_ohm_m2": 51.6, "lowest_plasma_frequency_eV": 0.77, "highest_plasma_frequency_eV": 2.4, "resistivity_times_mean_free_path_along_best_axis_1e-16_ohm_m2": 35.1, "resistivity_times_mean_free_path_along_worst_axis_1e-16_ohm_m2": 335}, "structure": {"cell": {"a": 11.435, "b": 10.705, "c": 6.175, "beta": 92.57}, "sites": [["K", "4e", 0, 0.0798, 0.25], ["K", "8f", 0.1092, 0.3094, 0.5504], ["Tl", "8f", 0.2375, 0.1053, 0.9232], ["O", "8f", 0.116, 0.2634, 0.0142], ["O", "8f", 0.1857, 0.0721, 0.5732]], "relaxed_in": "r²SCAN", "starting_structure": "a calculated one from the Alexandria database"}, "ground_state": {"method": "r²SCAN", "program": "dft", "energy_above_hull_meV_per_atom": 90, "magnetic_order": "none"}, "notes_on_the_results": {"notes": ["The plasma frequency is 2.40 eV along c, 2.33 along b and 0.77 normal to the bc plane, with a root mean square of 1.98. On their own k-mesh, these sums have 0.19 states per eV and atom at the Fermi level.", "The resistivity times λ is 35.1 × 10⁻¹⁶ Ω m² along c, 37.6 along b and 335 normal to the bc plane, with a harmonic mean of 51.6."]}, "run_times": {"this_property": ["r²SCAN single point with band energies, 5 runs (18 atoms, 128 k-points): from 22 s (bands at 60 k-points) to 35 s (bands at 320 k-points) on 16 vCPUs (Intel Xeon), summing to 2.4 min.", "BoltzTraP2, band interpolation and Boltzmann transport, 3 runs (18 atoms, 2 bands): from 3 s (60 irreducible k-points) to 3 s (433 irreducible k-points) on 4 vCPUs (AMD EPYC), summing to 9 s.", "Together these used 40 vCPU-minutes."]}}